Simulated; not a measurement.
{"formula": "LaZnSnH", "space_group": "P4/nmm", "property": "electric field gradients and quadrupole couplings", "method": {"name": "r²SCAN", "program": "dft", "known_error": "In our tests on 74 crystals, 83 quadrupole couplings of various elements lay typically 10% from the measured ones, and within 25% four times in five, though small ones can be far off."}, "notes": ["The gradients are for atoms at rest. Vzz is the tensor's principal value of largest size. A coupling is the size of eQVzz/h, for the isotope's tabulated quadrupole moment Q (Stone, IAEA, INDC(NDS)-0833, 2021).", "Spin–orbit coupling is left out, which can move the gradients at and beside Sn. In our tests it moved some heavy elements' by next to nothing, and Bi's in Bi₂Se₃ by over half.", "Our tests had no ²H."], "caution": "Some of these results are doubtful; see the notes after them.", "values": {"sites": {"La": {"Vzz_1e21_V_per_m2": 4.88, "asymmetry": 0.0, "Vzz_axis": "along c", "isotope": "139La", "quadrupole_coupling_size_MHz": 24.3, "highest_NQR_line_MHz": 5.21}, "Zn": {"Vzz_1e21_V_per_m2": -2.73, "asymmetry": 0.0, "isotope": "67Zn", "quadrupole_coupling_size_MHz": 8.05, "highest_NQR_line_MHz": 2.42}, "Sn": {"Vzz_1e21_V_per_m2": 4.35, "asymmetry": 0.0}, "H": {"Vzz_1e21_V_per_m2": -0.12, "asymmetry": 0.0, "isotope": "2H", "quadrupole_coupling_size_MHz": 0.0086, "highest_NQR_line_MHz": 0.0064}}}, "structure": {"origin_choice": 2, "cell": {"a": 4.433, "c": 7.889}, "sites": [["La", "2c", 0.25, 0.25, 0.3475], ["Zn", "2a", 0.75, 0.25, 0], ["Sn", "2c", 0.25, 0.25, 0.7967], ["H", "2b", 0.75, 0.25, 0.5]], "relaxed_in": "r²SCAN", "starting_structure": "a guess, made by putting other elements into another crystal's structure, and relaxing or resizing it with learned potentials"}, "ground_state": {"method": "r²SCAN", "program": "dft", "energy_above_hull_meV_per_atom": 0, "magnetic_order": "none"}, "notes_on_the_results": {"notes": ["At Zn, Sn and H, a coarser mesh of k-points may change the gradient by up to a quarter, or by 0.04 × 10²¹ V/m² where it is small."]}, "run_times": {"this_property": ["r²SCAN single point with electric field gradients (8 atoms, 2,700 k-points): 13 s on 16 vCPUs (Intel Xeon).", "r²SCAN single point with electric field gradients (8 atoms, 1,210 k-points): 34 s on 4 vCPUs (Intel Xeon).", "Together these used 5.7 vCPU-minutes."]}}